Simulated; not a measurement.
{"material": "amorphous Ti₆₉Nb₂₀Si₆La₅ oxide", "family": "optical oxide films and glasses", "design": {"base": "Ti", "second": "Nb", "second_percent": 20, "third": "La", "third_percent": 5, "fourth": "Si", "fourth_percent": 6}, "nominal_atomic_percent": {"La": 1.63, "Nb": 6.5, "O": 67.48, "Si": 1.95, "Ti": 22.44}, "method": "One cell of this glass, which learned potentials quenched from the melt and DFT then relaxed. One cell's values scatter about the glass's. Springs kept the hot anions from pairing. So fast a quench leaves more disorder than a real glass has, and the composition may really crystallise or unmix. VASP then calculated the cells in r²SCAN+rVV10 at one k-point, without spin. A cell counts as relaxed if no force is over 0.15 eV/Å. A learned potential proposes how the ions follow a strain or a field, and directions in which it slides are pinned. That can leave one cell's modulus a fifth too high. The moduli are Voigt's averages, an upper bound. Neighbours are counted within 1.32 times the cation's usual distance to its three nearest anions, and their means are over the cations. The mean bond length averages each kind of bond's median. The formation energy is from the elements' crystals and molecules, whose runs had their own cutoff and k-meshes, with no correction. The electrons' responses are plain r²SCAN's. The spectrum is of independent electrons on a finer mesh, with the empty bands raised by HSE06's shift. Tauc's line is fitted where α is 30,000 to 200,000 per cm, and no gap is given where it ends well below the cells' lowest transitions. The index is at 633 nm, from ε∞ in a finite field, with that spectrum's dispersion.", "check_against_measurements": {"summary": "Against measurements on dense films and bulk glasses of oxides and oxynitrides, this method's mean error, and its root-mean-square error in a change, were: density 1% low and 5% (45 cases); Young's modulus 18% low and 21% (29 cases); index 1% high and 3% (34 cases); dielectric constant κ 3% low and 37% (76 cases); Tauc gap 13% low and 23% (31 cases, and 1 with no value). Over amorphous materials of all sorts, they were 1% high and 2% for 50 bond lengths, and 1% high and 13% for 53 coordination numbers. No formation energy or thermal conductivity was compared.", "properties": {"density": {"bar": "met", "least_change_taken_as_resolved": "12%"}, "Young's modulus": {"bar": "missed, with an error in a change of 21% (23% among films), against a bar of 11% and 64% for predicting no change", "least_change_taken_as_resolved": "26%"}, "refractive index": {"bar": "missed, with an error in a change of 4.1% among films, against a bar of 3.5% and 19% for predicting no change", "least_change_taken_as_resolved": "7%"}, "dielectric constant κ": {"bar": "missed, with an error in a change of 37% (45% among films), against a bar of 15% and 90% for predicting no change", "least_change_taken_as_resolved": "57%"}, "Tauc gap": {"bar": "missed, with an error in a change of 23%, against a bar of 9% and 39% for predicting no change", "least_change_taken_as_resolved": "26%"}, "mean bond length": {"bar": "missed, with an error in a change of 2.7% among films, against a bar of 2% and 22% for predicting no change", "least_change_taken_as_resolved": "4%"}, "mean coordination number": {"bar": "missed, with an error in a change of 13% (15% among films), against a bar of 10% and 69% for predicting no change", "least_change_taken_as_resolved": "17%"}}}, "atoms_in_the_cell": {"La": 2, "Nb": 6, "O": 66, "Si": 2, "Ti": 22}, "density_g_per_cm3": 3.946, "youngs_modulus_gpa": 84.821, "mean_coordination": 5.5, "mean_bond_length_angstrom": 1.963, "formation_energy_ev_per_atom": -3.209, "static_dielectric_constant": 22.389, "refractive_index": 2.202, "tauc_gap_ev": 4.312, "bulk_modulus_gpa": 60.393, "shear_modulus_gpa": 33.502, "electronic_dielectric_constant": 4.595, "hse06_gap_between_levels_at_gamma_ev": 4.184, "failures": [], "structure_from_the_learned_potential": {"cubic_cell_side_angstrom": 10.815, "positions_angstrom": {"La": [[10.54, 10.776, 1.522], [4.936, 4.466, 5.299]], "Nb": [[2.92, 8.692, 4.011], [8.863, 2.344, 4.138], [6.811, 4.6, 8.975], [9.894, 8.925, 8.574], [1.678, 0.918, 9.123], [1.056, 3.594, 6.778]], "O": [[4.409, 2.621, 7.017], [3.169, 4.769, 3.636], [10.38, 4.9, 0.32], [9.005, 5.795, 6.557], [0.122, 4.742, 7.999], [9.679, 2.145, 1.062], [1.826, 7.136, 4.068], [9.695, 9.184, 3.577], [2.364, 8.449, 6.148], [4.714, 8.732, 4.806], [10.619, 1.761, 3.539], [3.939, 2.762, 1.834], [1.64, 0.198, 0.068], [10.517, 7.431, 9.369], [9.779, 9.917, 10.278], [7.993, 1.59, 9.793], [7.602, 9.047, 5.425], [10.261, 8.827, 6.669], [8.139, 3.57, 5.295], [8.015, 0.003, 1.028], [2.296, 4.842, 6.061], [2.032, 2.689, 8.2], [4.71, 7.851, 0.043], [8.189, 6.5, 1.091], [0.814, 10.012, 8.428], [3.054, 5.598, 0.663], [9.269, 4.099, 2.984], [5.392, 0.153, 6.134], [0.312, 10.739, 5.397], [6.23, 8.719, 2.01], [1.54, 3.018, 1.019], [10.643, 7.6, 1.379], [5.599, 6.151, 1.886], [7.632, 2.044, 2.813], [0.063, 4.197, 5.159], [3.062, 7.233, 8.726], [10.365, 6.432, 4.137], [3.671, 4.653, 9.017], [8.547, 3.598, 8.2], [5.326, 8.623, 7.973], [2.67, 0.307, 7.42], [6.216, 9.952, 10.29], [7.963, 8.601, 9.047], [5.882, 6.227, 9.548], [8.556, 0.658, 5.029], [8.842, 0.027, 8.051], [4.61, 2.125, 4.457], [1.991, 0.95, 2.571], [4.469, 6.453, 6.317], [3.41, 1.6, 9.946], [8.598, 5.772, 9.214], [5.775, 3.126, 9.449], [2.804, 10.601, 4.894], [3.746, 8.005, 2.474], [6.335, 4.761, 7.303], [6.029, 1.602, 1.064], [1.006, 4.747, 2.649], [1.389, 9.345, 3.047], [10.776, 1.637, 9.365], [10.415, 2.219, 6.814], [4.198, 10.696, 1.357], [6.023, 0.179, 3.33], [7.59, 5.952, 3.893], [2.093, 2.243, 5.426], [7.439, 3.993, 0.695], [6.027, 3.942, 3.163]], "Si": [[5.083, 7.657, 1.63], [9.353, 5.05, 7.936]], "Ti": [[2.715, 4.267, 1.863], [6.141, 8.246, 9.456], [5.56, 2.262, 2.842], [9.021, 5.268, 4.757], [3.866, 6.207, 9.962], [4.039, 2.943, 8.787], [9.674, 6.503, 0.1], [7.988, 10.539, 9.97], [0.119, 7.848, 3.115], [9.356, 1.787, 8.226], [9.247, 9.784, 5.255], [3.931, 1.198, 5.912], [6.099, 9.913, 4.853], [10.635, 3.655, 1.592], [1.389, 1.058, 4.286], [1.453, 5.298, 4.381], [1.412, 9.94, 6.61], [3.036, 1.204, 1.095], [7.2, 5.318, 2.171], [7.787, 2.227, 0.762], [6.067, 10.488, 1.469], [3.86, 7.77, 7.151]]}}, "structure_relaxed_by_dft": {"cubic_cell_side_angstrom": 10.808, "positions_angstrom": {"La": [[10.519, 10.728, 1.518], [5.082, 4.451, 5.302]], "Nb": [[2.919, 8.695, 4.015], [8.849, 2.345, 4.175], [6.789, 4.572, 9.057], [9.893, 8.898, 8.534], [1.655, 0.933, 9.106], [1.05, 3.603, 6.786]], "O": [[4.409, 2.644, 6.992], [3.155, 4.698, 3.674], [10.375, 4.91, 0.321], [8.974, 5.782, 6.557], [0.096, 4.734, 8.006], [9.686, 2.157, 1.067], [1.839, 7.125, 4.074], [9.69, 9.19, 3.564], [2.376, 8.448, 6.15], [4.701, 8.769, 4.81], [10.615, 1.823, 3.532], [3.937, 2.75, 1.8], [1.611, 0.215, 0.07], [10.521, 7.414, 9.344], [9.77, 9.886, 10.262], [8.018, 1.56, 9.794], [7.592, 9.039, 5.413], [10.243, 8.798, 6.635], [8.071, 3.592, 5.281], [8.015, 10.804, 1.031], [2.262, 4.866, 6.093], [2.031, 2.7, 8.208], [4.699, 7.856, 0.052], [8.182, 6.501, 1.095], [0.8, 10.013, 8.403], [3.051, 5.606, 0.696], [9.228, 4.141, 2.985], [5.401, 0.189, 6.125], [0.3, 10.744, 5.387], [6.236, 8.709, 2.024], [1.527, 3.025, 1.043], [10.631, 7.62, 1.367], [5.609, 6.139, 1.87], [7.654, 2.042, 2.816], [0.053, 4.202, 5.138], [3.079, 7.18, 8.692], [10.339, 6.468, 4.162], [3.795, 4.632, 9.084], [8.516, 3.599, 8.233], [5.331, 8.599, 7.951], [2.663, 0.327, 7.419], [6.231, 9.922, 10.29], [7.967, 8.568, 9.029], [5.903, 6.239, 9.61], [8.535, 0.66, 5.033], [8.831, 0.0, 8.026], [4.599, 2.123, 4.433], [2.002, 0.952, 2.579], [4.456, 6.443, 6.226], [3.395, 1.59, 9.939], [8.578, 5.775, 9.228], [5.823, 2.996, 9.402], [2.792, 10.606, 4.908], [3.746, 7.99, 2.487], [6.32, 4.776, 7.381], [6.046, 1.595, 1.064], [0.998, 4.806, 2.632], [1.377, 9.341, 3.047], [10.739, 1.641, 9.319], [10.353, 2.248, 6.777], [4.203, 10.688, 1.347], [6.025, 0.185, 3.321], [7.55, 5.96, 3.898], [2.067, 2.246, 5.442], [7.426, 3.988, 0.629], [6.037, 3.927, 3.123]], "Si": [[5.084, 7.647, 1.638], [9.32, 5.046, 7.947]], "Ti": [[2.714, 4.263, 1.88], [6.15, 8.218, 9.439], [5.545, 2.254, 2.812], [9.006, 5.29, 4.749], [3.872, 6.219, 9.99], [4.082, 2.916, 8.788], [9.665, 6.507, 0.094], [8.003, 10.509, 9.952], [0.119, 7.842, 3.106], [9.309, 1.78, 8.188], [9.238, 9.769, 5.248], [3.928, 1.22, 5.902], [6.1, 9.93, 4.849], [10.633, 3.67, 1.612], [1.375, 1.077, 4.276], [1.465, 5.292, 4.388], [1.425, 9.946, 6.59], [3.023, 1.186, 1.08], [7.221, 5.31, 2.173], [7.81, 2.223, 0.758], [6.078, 10.468, 1.456], [3.875, 7.741, 7.13]]}}, "run_times": ["melt and quench on the learned potential PET-MAD-S 1.6 (with VASP's single points, to correct its pressure), 6 runs (98 to 102 atoms): 6,715 to 9,488 s each on 4 vCPUs (AMD EPYC).", "r²SCAN+rVV10 relaxation in VASP, 6 runs (98 to 102 atoms): 365 to 2,545 s each on 16 vCPUs (AMD EPYC, Intel Xeon).", "r²SCAN response to a field in VASP, 4 runs (98 to 102 atoms): 2,788 to 4,270 s each on 16 vCPUs (AMD EPYC).", "r²SCAN+rVV10 force constants in VASP, 4 runs (98 to 102 atoms): 871 to 1,372 s each on 16 vCPUs (AMD EPYC, Intel Xeon).", "r²SCAN+rVV10 elastic constants in VASP, 6 runs (98 to 102 atoms): 1,378 to 2,549 s each on 16 vCPUs (AMD EPYC, Intel Xeon).", "HSE06 levels in VASP, 4 runs (98 to 102 atoms): 191 to 382 s each on 16 vCPUs (AMD EPYC, Intel Xeon).", "r²SCAN optical spectrum in VASP, 4 runs (98 to 102 atoms): 1,052 to 1,675 s each on 16 vCPUs (AMD EPYC).", "r²SCAN response to a field in VASP (again, by damped steps, as the Born charges had missed their sum rule) (99 atoms): 6,082 s on 16 vCPUs (AMD EPYC)."]}